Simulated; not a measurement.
{"formula": "Au4BrCl3", "space_group": "Cmm2", "property": "orbital make-up of the electronic states", "method": {"name": "r²SCAN+rVV10, with Löwdin's projections of the states", "program": "our DFT code", "known_error": "In our tests on 61 crystals, our DFT code and VASP agreed within 0.05 eV on a centre and 1 point on a share nine times in ten, but another choice of orbitals often changes a share by 10 to 60% of itself, and typically moves a centre by 0.1 eV, or by 0.3 for an early metal's d and 0.7 for a metal's p."}, "notes": ["Our DFT code projects the states on free atoms' orbitals, made orthogonal by Löwdin's method, and our own script averages over energy, so counts and shares are approximate.", "A shell's centre is the mean energy of the middle 80% of its filled states, over all its element's atoms, and its marks are the means around their 10% and 90% points. Its count includes its share of the bonds, so a formally empty shell has one too.", "Energies are from the valence-band top, and states are counted down to −12 eV, or −17 for Br 4p and Cl 3p. A shell may have gaps between its marks, so its centre is a mean and needn't be a level. Weight in a distant band can pull a mark far out, and the centre too.", "The shares of the highest filled and the lowest empty state are means over any states that are degenerate with them. Those within 0.3 eV can differ, since a flatter band nearby can outweigh that state.", "These states are calculated without spin–orbit coupling, which would split Au 5d and Br 4p.", "The remaining notes are on the crystal's structure and ground state.", "In our tests on compounds of Rh, Ir, Pd, Pt or Au with oxygen or a halogen, the gap in r²SCAN+rVV10 was typically 30 to 50% narrower than HSE06's, which may itself be too wide."], "caution": "Some of these results are doubtful; see the notes after them.", "values": {"filled_shells": {"Au 5d": {"electrons_per_atom": 9.6, "centre_eV": -3.3, "lower_mark_eV": -5.4, "upper_mark_eV": -1.6}, "Br 4p": {"electrons_per_atom": 5.3, "centre_eV": -3.57, "lower_mark_eV": -6.1, "upper_mark_eV": -1.3}, "Cl 3p": {"electrons_per_atom": 5.4, "centre_eV": -4.22, "lower_mark_eV": -6.6, "upper_mark_eV": -1.6}}, "shares_within_0.3_eV_of_the_valence_band_top_percent": {"Au 5d": 59, "Cl 3p": 20, "Br 4p": 11, "the rest": 10}, "shares_within_0.3_eV_of_the_conduction_band_bottom_percent": {"Cl 3p": 24, "Au 5d": 23, "Br 4p": 10, "the rest": 44}, "shares_of_the_highest_filled_state_percent": {"Au 5d": 52, "Br 4p": 24, "Cl 3p": 20, "the rest": 4}, "shares_of_the_lowest_empty_state_percent": {"Au 5d": 27, "Cl 3p": 24, "Br 4p": 9, "the rest": 41}}, "structure": {"cell": {"a": 5.967, "b": 5.934, "c": 11.3}, "sites": [["Au", "4d", 0.2504, 0, 0], ["Au", "4e", 0, 0.2505, 0.5149], ["Br", "2a", 0, 0, 0.3419], ["Cl", "2a", 0, 0, 0.8414], ["Cl", "2b", 0, 0.5, 0.1594], ["Cl", "2b", 0, 0.5, 0.6765]], "relaxed_in": "r²SCAN+rVV10", "starting_structure": "a calculated one from the Open Quantum Materials Database"}, "ground_state": {"method": "r²SCAN+rVV10", "program": "our DFT code", "energy_above_hull_meV_per_atom": 17, "magnetic_order": "none"}, "notes_on_the_results": {"notes": ["The rest of the states lies in shells that aren't named, such as most elements' outer s, or in no orbital, as between the atoms. At the conduction-band bottom it is so large that the named shells are a poor description. Most metals' empty p shells aren't projected on, so their neighbours' counts and shares take in part of that weight."]}, "run_times": {"this_property": ["Our DFT code, r²SCAN+rVV10 single point with density of states (8 atoms, 108 k-points, 845-point k-mesh for the density of states): 29 s on 16 vCPUs (Intel Xeon)."]}}